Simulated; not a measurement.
{"formula": "MgBeO2", "space_group": "Pna2_1", "property": "point defect", "of": {"defect": "Tb on Mg's site"}, "method": {"name": "HSE06 supercell at one k-point, with the atoms held where r²SCAN left them after a search in PBEsol, and corrected for its size, with the 4f electrons of Tb held in the core, as many as Tb³⁺ has", "program": "VASP 6.6.1, with our DFT code for the band gap and the permittivities, and pydefect 0.10.1 for the correction", "known_error": "This sort of defect wasn't checked systematically, but donors' levels deeper than 0.1 eV were 0.3 eV from measured ones on average, and anion vacancies' 0.5 eV; any level at which the 4f shell of Tb gains or loses an electron is missing, and so is any charge that needs one."}, "notes": ["Charges from +1 to −1 were calculated, in a supercell of 128 atoms whose images lie 11.1 Å apart. There, at one mean-value k-point, away from Γ, VASP relaxed eleven defect structures with PBEsol, and then, with r²SCAN, the best at each charge that the defect held. A relaxation stops, often at its first step in the second functional, once it is predicted to gain under 4 meV more in the first or 8 meV in the second, and that gain is counted. One that runs out of steps may have up to 50 meV left. The size correction (after Kumagai and Oba) uses a static permittivity of 6.5 to 7.8 by axis.", "Only the nearest neighbours are listed, so longer bonds may be left out.", "The remaining notes are on the crystal's structure and ground state.", "The gap in r²SCAN is typically 20 to 30% too narrow, by our tests."], "caution": "Some of these results are doubtful; see the notes after them.", "structure": {"cell": {"a": 5.135, "b": 6.017, "c": 4.679}, "sites": [["Mg", "4a", 0.099, 0.1213, 0], ["Be", "4a", 0.0703, 0.6247, 0.0152], ["O", "4a", 0.0468, 0.5982, 0.3634], ["O", "4a", 0.1083, 0.1504, 0.4261]], "relaxed_in": "r²SCAN", "starting_structure": "a calculated one from the Alexandria database"}, "values": {"host_band_gap_eV": 6.55, "stable_charges": [1, 0], "further_charges_may_be_stable": true, "transition_levels": [{"charges": "+1/0", "above_valence_band_eV": null, "below_conduction_band_eV": null}]}, "ground_state": {"method": "r²SCAN", "program": "our DFT code", "energy_above_hull_meV_per_atom": 103, "magnetic_order": "none"}, "notes_on_the_results": {"notes": ["VASP then ran HSE06 on two of the defect's structures and on the perfect cell, with the atoms held. Those are the states that were stable in r²SCAN or might become so, and the hybrid hasn't tested any other charge. The valence-band top is the perfect cell's highest level, moved by r²SCAN's step from its k-point to the true top, and the gap of 6.6 eV is HSE06's by our DFT code.", "As the Fermi level rises through the gap, the defect's charge goes from +1 to 0. (+1/0) isn't settled: at a charge of 0, the study in r²SCAN, with self-interaction taken out, traps its electron, and the hybrid binds it less than that study does, and by under 0.6 eV if at all, on a structure from that study. It isn't known whether the defect can turn negative.", "Counting from the valence-band top, the study from r²SCAN's energies, in the same gap, has (+1/0) at 5.92 eV. That study's energy at a charge of 0 isn't plain r²SCAN's, whose self-interaction tends to spread a carrier. The trapped electron's energy is taken from its orbital, as calculated in the same structure without that carrier.", "At a charge of +1, it has 5 O at 2.12 to 2.57 Å, where Mg had 5 O at 1.93 to 2.69 Å.", "With self-interaction taken out, the study in r²SCAN traps an electron 0.63 eV from the conduction-band bottom, at a charge of 0. Methods can differ by half an eV or more on such a carrier, even on one structure.", "The 4f electrons of Tb are held in the core, so any band edge, level or trapping that they would bring is left out. At a charge of −1 the extra electrons spread widely from each of the search's usual starting structures that settled in PBEsol, whose conduction band lies too low. So four distorted starting structures were relaxed again at a k-point where that band lies 0.79 eV higher. The lowest structure that kept those electrons localised was relaxed in r²SCAN at the usual k-point, and kept them there too.", "These further numbers aren't settled. A state at a charge of 0 isn't counted, since a carrier is bound less than in r²SCAN with its self-interaction taken out. If it is counted, then by HSE06's own states, at +1 and 0, (+1/0) lies 0.02 eV inside the conduction band.", "No starting structure put a second electron into the first one's distortion, so a state with two may lie lower than any here, which would deepen its level or add one.", "HSE06 often makes so wide a gap too narrow, by a few tenths of an eV or, in the widest, by over 2 eV, so levels may lie further from one edge or both than is given, and one just inside the true gap may be missed."]}, "run_times": {"this_property": ["Our DFT code, r²SCAN single point (16 atoms, 72 k-points): 13 s on 4 vCPUs (Intel Xeon).", "Our DFT code, HSE06 single point with band energies (16 atoms, 36 k-points, bands at 1 k-point): 20 s on 16 vCPUs (Intel Xeon).", "Our DFT code, r²SCAN single point with band energies (16 atoms, 180 k-points, bands at 4 k-points): 17 s on 4 vCPUs (Intel Xeon).", "Our DFT code, r²SCAN DFPT Γ-point phonons, permittivity and Born charges with their ground state (16 atoms, 72 k-points, further k-points of its own for the field's response): 23 s on 16 vCPUs (AMD EPYC).", "pydefect, finite-size charge corrections, 15 runs: 2 to 3 s each on 4 vCPUs, summing to 34 s.", "Its runs, timed or not, include those on the perfect crystal, and the semilocal search for the defect's structures."]}}